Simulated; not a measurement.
{"material": "amorphous Ni₈₀B₁₈Si₂", "nominal_atomic_percent": {"B": 18.0, "Ni": 80.0, "Si": 2.0}, "how_its_cells_were_made": "The learned potential PET-MAD-S 1.6 cooled 6 melts of about 100 atoms (starting temperature 2300 to 2500 K) at 63 to 69 K/ps, with its pressure corrected to DFT's, to 45% of their starting temperature, and then to 300 K in a few ps. VASP, in r²SCAN at one k-point, with collinear spin from a ferromagnetic start, then relaxed each glass's atoms and volume at 0 K. So fast a quench leaves more disorder than a real glass has, and the composition may really crystallise or unmix.", "cell": "Number 3 of 6. One cell's values scatter about the glass's.", "atoms_in_the_cell": {"B": 18, "Ni": 80, "Si": 2}, "structure": {"method": "A learned potential's quench, relaxed in r²SCAN by VASP.", "cubic_cell_side_angstrom": 9.927, "positions_angstrom": {"B": [[1.92, 6.74, 6.69], [0.63, 3.59, 9.83], [9.15, 8.46, 5.98], [7.65, 2.45, 2.34], [3.87, 3.84, 7.82], [3.46, 3.46, 2.9], [4.45, 6.26, 3.63], [1.54, 8.71, 3.72], [9.64, 3.69, 4.65], [4.76, 1.13, 9.69], [6.73, 9.39, 4.19], [0.64, 7.18, 0.53], [7.13, 9.61, 1.22], [6.22, 7.29, 6.77], [6.76, 6.57, 8.6], [9.59, 0.77, 4.04], [8.78, 1.62, 7.04], [3.92, 7.71, 9.9]], "Ni": [[3.15, 5.23, 6.31], [2.15, 8.48, 0.52], [5.56, 2.73, 8.75], [0.91, 1.85, 0.68], [9.06, 8.21, 1.47], [5.3, 5.36, 7.72], [2.15, 3.86, 1.26], [5.41, 6.35, 0.22], [5.15, 9.2, 0.66], [5.37, 7.97, 8.39], [0.08, 5.33, 0.85], [6.73, 4.27, 5.1], [5.84, 2.88, 3.19], [8.76, 3.2, 0.81], [4.13, 4.41, 9.7], [7.58, 6.0, 1.17], [5.86, 1.15, 4.86], [8.67, 6.52, 9.07], [8.18, 0.2, 5.46], [7.83, 8.3, 7.51], [7.46, 7.62, 5.08], [1.14, 6.2, 4.85], [6.83, 1.83, 6.79], [4.13, 7.42, 2.04], [7.99, 0.5, 2.84], [4.37, 2.57, 1.27], [1.27, 8.51, 5.71], [7.27, 8.22, 9.84], [9.75, 6.82, 6.81], [0.38, 4.81, 3.07], [6.41, 5.94, 3.36], [4.65, 4.92, 2.05], [7.54, 5.78, 6.89], [5.34, 6.18, 5.48], [3.07, 0.67, 0.83], [3.82, 7.79, 6.54], [1.87, 3.55, 4.4], [2.56, 6.14, 0.72], [6.45, 3.89, 1.07], [7.98, 2.36, 4.43], [2.62, 2.86, 6.54], [1.9, 8.33, 7.92], [1.11, 7.21, 2.51], [2.64, 5.46, 3.08], [5.91, 9.23, 6.31], [6.58, 1.52, 0.87], [4.51, 1.18, 7.0], [0.22, 2.0, 5.62], [3.11, 2.13, 8.86], [3.71, 9.72, 5.23], [0.57, 2.26, 8.1], [2.16, 0.62, 6.89], [9.46, 8.6, 3.98], [8.02, 2.28, 8.73], [5.45, 0.32, 2.75], [9.44, 4.42, 8.49], [9.81, 8.54, 9.19], [8.5, 3.55, 6.54], [4.34, 4.37, 4.38], [8.02, 4.26, 2.94], [3.36, 6.44, 8.45], [2.01, 4.27, 8.58], [6.89, 8.16, 2.52], [6.33, 0.34, 8.64], [7.17, 4.6, 8.99], [2.36, 1.89, 2.61], [0.68, 0.03, 2.27], [3.71, 9.6, 8.67], [1.04, 6.33, 8.72], [2.99, 7.45, 4.35], [1.64, 0.65, 4.44], [8.83, 5.48, 4.96], [8.76, 0.49, 0.3], [5.02, 3.35, 6.33], [9.86, 2.38, 2.94], [3.13, 9.43, 2.84], [5.17, 8.18, 4.16], [9.8, 9.89, 7.27], [3.76, 2.04, 4.48], [0.77, 4.47, 6.41]], "Si": [[8.74, 6.59, 3.01], [1.41, 0.34, 9.09]]}}, "density": {"method": "The volume that VASP's r²SCAN gave after the learned potential's quench.", "known_error": "Against 31 measured amorphous metals it was 3% high on average, and its root-mean-square error in a change was 9%.", "g_per_cm3": 8.4}}